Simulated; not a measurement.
{"formula": "Sr2V3O9", "space_group": "Cc", "property": "refractive index and optical absorption", "method": {"name": "r²SCAN+U by independent particles, moved to HSE06's gap, without excitons, local fields, phonons or spin–orbit coupling", "program": "dft", "known_error": "We have no test on magnets, and in our tests on 54 other crystals with direct gaps over 1.2 eV, it missed the refractive index measured below the gap by 3% on average."}, "notes": ["In a magnet one shift for all transitions is crude, and those within an ion's own shell, which colour many such crystals, are missing.", "The onsets share the error of HSE06's gap. In our tests on seven magnetic oxides of Ti or V, HSE06's gap was 0.9 to 2.2 eV wider than the measured one.", "The remaining notes are on the crystal's structure and ground state.", "r²SCAN+U can choose the wrong magnetic order, or give one to a crystal that really has none.", "A U can give moments to a compound with one d electron that really has none, as it does the metal SrVO₃, and VO₂, whose ions really pair."], "values": {"refractive_index_at_long_wavelengths": 2.02, "electronic_permittivity": 4.09, "refractive_index_at_589_nm": 2.08, "refractive_index_at_589_nm_by_polarisation": {"at 9° from c": 2.06, "along b": 2.07, "nearly perpendicular to the bc plane": 2.1}, "birefringence_at_long_wavelengths": 0.036, "birefringence_at_589_nm": 0.041, "abbe_number": 26, "onset_of_direct_absorption_at_1_per_μm_eV": 4.03, "onset_above_band_gap_eV": 0.92, "onset_of_direct_absorption_at_10_per_μm_eV": 4.59, "direct_absorption_at_589_nm_per_μm": 0, "efficiency_of_an_ideal_solar_cell_0.5_μm_thick_by_direct_absorption_percent": 0.7}, "structure": {"cell": {"a": 7.555, "b": 16.254, "c": 6.96, "beta": 119.86}, "sites": [["Sr", "4a", 0, 0.0483, 0], ["Sr", "4a", 0.0033, 0.3745, 0.5007], ["V", "4a", 0.0016, 0.4211, 0.0008], ["V", "4a", 0.0024, 0.1602, 0.5028], ["V", "4a", 0.22, 0.2448, 0.2195], ["O", "4a", 0.0023, 0.2126, 0.0093], ["O", "4a", 0.1161, 0.0988, 0.7289], ["O", "4a", 0.1435, 0.3601, 0.2379], ["O", "4a", 0.1646, 0.4821, 0.9722], ["O", "4a", 0.1702, 0.2236, 0.4726], ["O", "4a", 0.3343, 0.2746, 0.0279], ["O", "4a", 0.3381, 0.0193, 0.5319], ["O", "4a", 0.3618, 0.1388, 0.2616], ["O", "4a", 0.3885, 0.4025, 0.7794]], "relaxed_in": "r²SCAN+U (U = 1 eV on V)", "starting_structure": "a calculated one from the Materials Project"}, "ground_state": {"method": "r²SCAN+U", "program": "dft", "energy_above_hull_meV_per_atom": 0, "magnetic_order": "antiferromagnetic"}, "notes_on_the_results": {"notes": ["Every transition is moved up by 1.54 eV, which makes the least direct gap 3.13 eV, as in HSE06. That is also its band gap, to within 0.02 eV.", "The transition across r²SCAN+U's least direct gap is forbidden or nearly so: its Kane energy 2|p|²/m is under 0.01 eV. The first transition at that point whose mean Kane energy is 1 eV or more lies 2.85 eV higher.", "Direct absorption that is under 1 per μm, but can still matter in a thick piece, begins at the least direct gap of 3.13 eV.", "Some polarisation reaches 1 per μm at 3.77 eV, and at 4.36 eV all of them do, a spread of 0.59 eV. The first polarisation lies at 17° from a and the last at 52° from c, 85° apart. In between, the strongest absorption falls back to 1.1 per μm, at 3.93 eV.", "Up to 10 eV, the mean ε₂, smoothed, has peaks of 0.81 at 4.6 eV, 6.0 at 6.2 eV and 5.2 at 7.9 eV.", "Sunlight (AM1.5G) offers 1.3 mA/cm² above the band gap of 3.11 eV, of which a film 500 nm thick on a mirror, with no reflection at its front, absorbs 0.3. With only the radiative loss of a perfect absorber with that gap, a film's efficiency would be 0.7%."]}, "run_times": {"this_property": ["HSE06 single point with band energies (56 atoms, 12 k-points, bands at 6 k-points, spin-polarised): 2.4 min on 32 vCPUs (AMD EPYC).", "r²SCAN+U single point with independent-particle optics (56 atoms, 64 k-points, 261 empty bands, spin-polarised): 2.8 h on 32 vCPUs (AMD EPYC).", "r²SCAN+U single point with independent-particle optics (56 atoms, 64 k-points, 1 k-point for the optics, 178 empty bands, spin-polarised): 8.1 min on 16 vCPUs (AMD EPYC).", "Together these used 93 vCPU-hours."]}}